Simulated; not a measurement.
{"formula": "Fe3CoAl4", "space_group": "P4/mmm", "property": "plasma frequency and Fermi velocity", "method": {"name": "r²SCAN", "program": "The DFT code and BoltzTraP2 26.3.1", "known_error": "In our tests on 28 metals, its plasma frequencies missed the measured ones by 13% in the median and were mostly too high, most of all in the magnets Fe and FeSn, at 1.7 and 2.6 times the measured."}, "notes": ["BoltzTraP2 interpolated the bands from 126 irreducible k-points. The sums over the Fermi surface are at 300 K, without spin–orbit coupling. The plasma frequency is Drude's, unscreened. All electrons are taken to have one mean free path λ, which isn't calculated. Correlations that make electrons heavier are left out.", "These are the figures of the magnetic order that is given, and can change much with that order.", "The remaining notes are on the crystal's structure and ground state.", "r²SCAN puts the magnetic metals Cr, Fe and Co too low in energy beside many of their compounds, so one that has been made can seem unstable, most of all where that element is among its competing phases.", "r²SCAN can give a metal moments that are too large, or that the real one lacks, and can choose the wrong order."], "caution": "The crystal's structure or ground state is in some doubt; see the notes after the results.", "structure": {"cell": {"a": 2.761, "c": 12.864}, "sites": [["Fe", "1a", 0, 0, 0], ["Fe", "2g", 0, 0, 0.2579], ["Co", "1b", 0, 0, 0.5], ["Al", "2h", 0.5, 0.5, 0.1291], ["Al", "2h", 0.5, 0.5, 0.3861]], "relaxed_in": "r²SCAN", "starting_structure": "a calculated one from the Alexandria database"}, "values": {"plasma_frequency_eV": 2.74, "rms_fermi_velocity_1e5_m_per_s": 3.96, "resistivity_times_mean_free_path_1e-16_ohm_m2": 27.4, "lowest_plasma_frequency_eV": 2.65, "highest_plasma_frequency_eV": 2.79, "resistivity_times_mean_free_path_along_best_axis_1e-16_ohm_m2": 24.2, "resistivity_times_mean_free_path_along_worst_axis_1e-16_ohm_m2": 37.1}, "ground_state": {"method": "r²SCAN", "program": "dft", "energy_above_hull_meV_per_atom": 15, "magnetic_order": "antiferromagnetic"}, "notes_on_the_results": {"notes": ["The plasma frequency is 2.79 eV in the ab plane and 2.65 along c, with a root mean square of 2.74.", "The resistivity times λ is 24.2 × 10⁻¹⁶ Ω m² in the ab plane and 37.1 along c, with a harmonic mean of 27.4.", "The remaining notes are on the crystal's structure and ground state.", "Against the structure on which the magnetic orders were first compared, the lowest one's relaxation strains the crystal by up to 6.5% and shifts atoms by up to 0.07 Å."]}, "run_times": {"this_property": ["r²SCAN single point with band energies, 3 runs (16 atoms, 486 k-points, spin-polarised): from 15 s (bands at 126 k-points) to 24 s (bands at 320 k-points) on 16 vCPUs (AMD EPYC), summing to 56 s.", "BoltzTraP2, band interpolation and Boltzmann transport, 2 runs (16 atoms, 20 bands): 4 s (126 irreducible k-points) and 8 s (56 irreducible k-points) on 4 vCPUs.", "Together these used 16 vCPU-minutes."]}}